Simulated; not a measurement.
{"formula": "SrNiRu2O8", "space_group": "C2/m", "property": "vacancy", "of": {"defect": "Sr vacancy", "charge": 0}, "method": {"name": "r²SCAN+U (U = 2.4 eV on Ni) supercell, relaxed in a fixed cell", "program": "dft", "known_error": ""}, "notes": ["Only the neutral defect was calculated, though in a crystal with a gap a charged one may cost less.", "The remaining notes are on the crystal's structure and ground state.", "r²SCAN+U can choose the wrong magnetic order, or give one to a crystal that really has none."], "caution": "The crystal's structure or ground state is in some doubt; see the notes after the results.", "structure": {"cell": {"a": 8.348, "b": 5.755, "c": 7.321, "beta": 94.07}, "sites": [["Sr", "2a", 0, 0, 0], ["Ni", "2c", 0, 0, 0.5], ["Ru", "4i", 0.3792, 0, 0.7126], ["O", "4i", 0.2374, 0, 0.5249], ["O", "4i", 0.2962, 0, 0.9275], ["O", "8j", 0.0051, 0.2391, 0.2926]], "relaxed_in": "r²SCAN+U (U = 2.4 eV on Ni)", "starting_structure": "a calculated one from the Alexandria database"}, "values": {"formation_energy_with_its_atom_put_in_its_element_eV": null, "element_as": null, "change_of_net_moment_muB": null}, "ground_state": {"method": "r²SCAN+U", "program": "dft", "energy_above_hull_meV_per_atom": 102, "magnetic_order": "antiferromagnetic"}, "notes_on_the_results": {"notes": ["Its energy isn't settled. The crystal itself has a lower form, into which the defect lets it relax. With the atom put back, the supercell of 96 atoms relaxes to 9 meV per atom under the crystal, or 0.90 eV in all. There O has moved furthest, by 0.38 Å, and to within 0.1 Å the space group is C2/c. In a supercell of 96 atoms that repeats every 10.1 Å, the calculation gave 7.77 eV for the vacancy, against fcc Sr (space group Fm-3m, ferromagnetic in r²SCAN, unlike the real metal; the moments lower that metal by about 8 meV per Sr atom). The vacancy is set against the supercell relaxed without it, which lies 0.90 eV under the undistorted crystal. A lone vacancy's energy in this crystal may be very different, so nothing here counts as a value. A learned potential (PET-OMat) finds the crystal itself ready to distort, as DFT does, so DFT started from the undistorted crystal. There was no general search for other minima, and one may be lower. Two further starting structures for DFT had a new bond between two of the vacancy's anions. Those gave no clearly lower form.", "The remaining notes are on the crystal's structure and ground state.", "The crystal has moments on Ru, which has no U, and in our tests on such compounds the gap in r²SCAN+U was typically a third of HSE06's.", "The ground state leaves out spin–orbit coupling, which is strong on Ru, and can change or remove the moments, and with them the order and any gap."]}, "run_times": {"this_property": ["The learned potential PET-OMat, relaxations of a supercell with a vacancy (95 atoms, 1 defect position): 91 s on 16 vCPUs (Intel Xeon).", "r²SCAN+U relaxation in a fixed cell, 12 runs (9 k-points, spin-polarised): from 2.2 min (95 atoms, 5 steps) to 5.6 min (95 atoms, 11 steps) on 16 vCPUs, summing to 49 min.", "r²SCAN+U single point, 4 runs (spin-polarised): from 10 s (24 atoms, 36 k-points) to 5.3 min (96 atoms, 36 k-points) on 16 vCPUs (AMD EPYC), summing to 11 min.", "Together these used 16 vCPU-hours.", "Its runs, timed or not, include those on the perfect crystal, but not any shared ones behind its element's energy."]}}